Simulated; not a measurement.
{"formula": "Y2Hf2O7", "space_group": "Fd-3m", "property": "dielectric response", "method": {"name": "r²SCAN perturbation theory, at 0 K", "program": "dft", "known_error": "In our tests against measurements, in r²SCAN, electronic permittivities under 5, in transition metals' compounds, were typically 10% off (4 crystals), and static ones from 20 to 40 were 16% off (20, mostly measured at room temperature)."}, "notes": ["The indices and the reflectance, at normal incidence, hold well below the gap and above the vibrations, and the polarisability is by Clausius and Mossotti's relation.", "Tensors have x along a and y in the plane of a and b, and a Born tensor is that of the atom at its site's listed position, with a row for each direction of the field. An element's sites are numbered in the structure's order.", "The listed frequencies are harmonic, at Γ and transverse, with each degenerate set given once. Stability away from Γ wasn't calculated.", "The values leave out spin–orbit coupling.", "The remaining notes are on the crystal's structure and ground state.", "The gap in r²SCAN is typically 20 to 30% too narrow, by our tests."], "caution": "Some of these results are doubtful; see the notes after them.", "values": {"static_permittivity": 35.9, "electronic_permittivity": 4.2, "ionic_permittivity": 31.7, "refractive_index": 2.05, "principal_refractive_indices": [2.049, 2.049, 2.049], "birefringence": 0.0, "reflectance_below_the_gap": 0.118, "electronic_polarisability_Å3_per_formula_unit": 17.6, "static_permittivity_tensor": [[35.9, 0, 0], [0, 35.9, 0], [0, 0, 35.9]], "electronic_permittivity_tensor": [[4.2, 0, 0], [0, 4.2, 0], [0, 0, 4.2]], "born_charges_e": [{"site": "Y", "mean": 3.92, "tensor": [[3.92, 0.01, 0.01], [0.01, 3.92, 0.01], [0.01, 0.01, 3.92]]}, {"site": "Hf", "mean": 5.35, "tensor": [[5.35, -0.39, -0.39], [-0.39, 5.35, -0.39], [-0.39, -0.39, 5.35]]}, {"site": "O1", "mean": -2.61}, {"site": "O2", "mean": -2.66, "tensor": [[-2.4, 0, 0], [0, -2.78, -0.9], [0, -0.9, -2.78]]}], "infrared_active_frequencies_cm-1": [82, 135, 171, 204, 305, 400, 544], "permittivity_that_each_adds": [5.12, 16.1, 2.01, 0.01, 7.48, 0.12, 0.88], "other_optical_frequencies_cm-1": [48, 96, 102, 103, 215, 239, 275, 308, 311, 340, 362, 396, 407, 506, 527, 624, 627, 800], "highest_polar_longitudinal_frequency_cm-1": 689}, "structure": {"origin_choice": 2, "cell": {"a": 10.457}, "sites": [["Y", "16c", 0, 0, 0], ["Hf", "16d", 0.5, 0.5, 0.5], ["O", "8a", 0.125, 0.125, 0.125], ["O", "48f", 0.4117, 0.125, 0.125]], "relaxed_in": "r²SCAN", "starting_structure": "a calculated one from the Materials Project"}, "ground_state": {"method": "r²SCAN", "program": "dft", "energy_above_hull_meV_per_atom": 34, "magnetic_order": "none"}, "notes_on_the_results": {"notes": ["The k-mesh may be coarse for the vibrations. It wasn't refined further, since a small error in their forces would change the static permittivity by under 4%.", "Of the 31.7 that the ions add to the mean permittivity, 16.1 comes from the vibration at 135 cm⁻¹ (kinetic energy 58% Y, 32% O and 10% Hf), 7.48 from that at 305 cm⁻¹ (52% O, 28% Hf and 21% Y) and 5.12 from that at 82 cm⁻¹ (48% Y, 41% Hf and 10% O). The polar vibrations' mean frequency, weighted by what each adds and taken over inverse squares, is 133 cm⁻¹.", "The lowest optical vibration's kinetic energy is 98% Y, and the highest one's 100% O.", "The structure's symmetry forbids piezoelectricity."]}, "run_times": {"this_property": ["r²SCAN DFPT Γ-point phonons, permittivity and Born charges with their ground state (22 atoms, 3×3×3 k-mesh, further k-points of its own for the field's response): 45 s on 16 vCPUs (AMD EPYC)."]}}